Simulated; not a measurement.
{"formula": "V2In", "space_group": "I4/mmm", "property": "plasma frequency and Fermi velocity", "method": {"name": "r²SCAN", "program": "The DFT code and BoltzTraP2 26.3.1", "known_error": "In our tests on 28 metals, its plasma frequencies missed the measured ones by 13% in the median and were mostly too high, most of all in the magnets Fe and FeSn, at 1.7 and 2.6 times the measured."}, "notes": ["BoltzTraP2 interpolated the bands from 338 irreducible k-points. The sums over the Fermi surface are at 300 K, without spin–orbit coupling. The plasma frequency is Drude's, unscreened. All electrons are taken to have one mean free path λ, which isn't calculated. Correlations that make electrons heavier are left out.", "These are the figures of the magnetic order that is given, and can change much with that order.", "The remaining notes are on the crystal's structure and ground state.", "r²SCAN can give a metal moments that are too large, or that the real one lacks, and can choose the wrong order."], "structure": {"cell": {"a": 3.242, "c": 9.335}, "sites": [["V", "4e", 0, 0, 0.3128], ["In", "2a", 0, 0, 0]], "relaxed_in": "r²SCAN", "starting_structure": "a calculated one from the Alexandria database"}, "values": {"plasma_frequency_eV": 2.76, "rms_fermi_velocity_1e5_m_per_s": 2.06, "resistivity_times_mean_free_path_1e-16_ohm_m2": 13.8, "lowest_plasma_frequency_eV": 1.2, "highest_plasma_frequency_eV": 3.28, "resistivity_times_mean_free_path_along_best_axis_1e-16_ohm_m2": 9.92, "resistivity_times_mean_free_path_along_worst_axis_1e-16_ohm_m2": 61.6}, "ground_state": {"method": "r²SCAN", "program": "dft", "energy_above_hull_meV_per_atom": 22, "magnetic_order": "antiferromagnetic"}, "notes_on_the_results": {"notes": ["The plasma frequency is 3.28 eV in the ab plane and 1.20 along c, with a root mean square of 2.76. On their own k-mesh, these sums have 1.13 states per eV and atom at the Fermi level.", "The resistivity times λ is 9.92 × 10⁻¹⁶ Ω m² in the ab plane and 61.6 along c, with a harmonic mean of 13.8."]}, "run_times": {"this_property": ["r²SCAN single point with band energies, 3 runs (3 atoms, 4,000 k-points, spin-polarised): from 29 s (bands at 153 k-points) to 37 s (bands at 320 k-points) on 4 vCPUs (AMD EPYC), summing to 1.7 min.", "BoltzTraP2, band interpolation and Boltzmann transport, 2 runs (3 atoms, 6 bands): 8 s (153 irreducible k-points) and 8 s (338 irreducible k-points) on 4 vCPUs (AMD EPYC).", "Together these used 7.9 vCPU-minutes."]}}